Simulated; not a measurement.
{"material": "amorphous Hf₉₅Si₅ oxide", "nominal_atomic_percent": {"Hf": 31.67, "O": 66.67, "Si": 1.67}, "how_its_cells_were_made": "The learned potential PET-MAD-S 1.6 cooled 6 melts of about 99 atoms (starting temperature 4400 to 4500 K) at 96 to 98 K/ps, with its pressure corrected to DFT's, to 45% of their starting temperature, and then to 300 K in a few ps. VASP, in r²SCAN+rVV10 without spin, then relaxed each glass's atoms and volume at 0 K. Springs kept the hot anions from pairing. So fast a quench leaves more disorder than a real glass has, and the composition may really crystallise or unmix.", "cell": "Number 1 of 6. One cell's values scatter about the glass's.", "atoms_in_the_cell": {"Hf": 31, "O": 66, "Si": 2}, "structure": {"method": "A learned potential's quench, last relaxed in r²SCAN+rVV10 by our DFT code.", "cubic_cell_side_angstrom": 10.855, "positions_angstrom": {"Hf": [[4.72, 4.64, 6.81], [8.3, 0.73, 9.83], [8.58, 9.97, 6.63], [7.8, 6.28, 1.83], [4.93, 7.9, 1.31], [1.3, 5.72, 5.7], [10.02, 7.73, 4.65], [6.32, 6.7, 4.74], [5.51, 5.52, 10.35], [2.96, 1.66, 7.96], [7.53, 2.09, 6.86], [10.46, 8.13, 1.03], [5.2, 9.97, 6.05], [5.21, 10.21, 9.15], [2.5, 10.53, 0.1], [1.91, 8.08, 2.89], [8.28, 8.38, 9.92], [5.09, 2.13, 4.64], [3.23, 7.03, 8.68], [0.56, 4.87, 2.39], [4.03, 4.87, 2.82], [8.5, 5.63, 6.97], [1.29, 9.86, 7.19], [1.85, 2.76, 4.64], [5.49, 2.56, 9.9], [2.06, 4.12, 10.54], [10.8, 6.72, 8.68], [8.94, 4.01, 3.86], [10.76, 1.76, 1.66], [10.72, 2.88, 7.76], [8.68, 9.91, 2.8]], "O": [[8.95, 2.16, 8.46], [7.11, 0.22, 2.53], [9.06, 6.79, 0.26], [1.95, 10.58, 9.02], [4.23, 0.21, 7.42], [5.2, 8.2, 5.26], [9.77, 1.24, 0.08], [6.88, 1.79, 0.45], [7.39, 5.21, 3.64], [4.05, 1.02, 9.88], [4.76, 5.29, 4.7], [6.5, 5.67, 6.63], [10.0, 0.41, 2.84], [9.01, 10.08, 8.67], [6.91, 9.94, 10.12], [9.01, 0.94, 6.23], [8.91, 9.46, 0.79], [6.6, 7.25, 0.07], [4.81, 5.8, 8.49], [6.46, 0.76, 5.63], [10.47, 8.29, 9.84], [0.77, 3.74, 6.14], [8.5, 9.32, 4.71], [8.62, 7.04, 8.41], [5.61, 5.42, 1.58], [4.34, 0.27, 4.48], [4.38, 3.13, 8.22], [10.49, 6.52, 6.61], [8.97, 7.61, 2.75], [6.0, 2.58, 2.92], [0.41, 3.67, 0.71], [3.01, 9.72, 2.92], [1.51, 7.92, 7.93], [1.32, 7.47, 4.71], [8.69, 3.72, 6.04], [6.37, 7.64, 2.77], [4.16, 3.9, 10.68], [10.47, 9.18, 6.36], [9.35, 4.93, 2.06], [1.51, 8.99, 0.87], [8.26, 6.95, 5.48], [3.93, 6.9, 10.64], [3.63, 6.99, 2.58], [6.55, 1.3, 8.61], [1.71, 0.88, 4.1], [0.02, 8.91, 3.09], [4.28, 8.65, 8.34], [6.66, 9.61, 7.38], [8.51, 2.52, 2.52], [10.09, 4.73, 8.31], [3.56, 2.95, 3.48], [0.82, 6.72, 1.81], [2.04, 4.86, 4.03], [6.03, 3.21, 6.04], [2.9, 5.73, 6.9], [3.39, 2.6, 6.01], [1.72, 1.19, 1.03], [1.14, 1.14, 7.02], [2.59, 9.77, 5.65], [10.37, 5.57, 4.26], [1.6, 5.81, 9.58], [1.53, 2.88, 8.97], [6.69, 4.13, 9.62], [2.48, 4.72, 1.56], [4.36, 9.58, 0.26], [0.12, 3.07, 3.4]], "Si": [[7.13, 1.78, 2.09], [2.81, 10.6, 4.25]]}}, "density": {"method": "The volume that VASP's r²SCAN+rVV10 gave after the learned potential's quench.", "known_error": "It was 4% from the measured density (root mean square) in 45 oxide glasses and dense films.", "g_per_cm3": 8.63}, "thermal_conductivity": {"method": "Calculated by the harmonic theory of Allen and Feldman, in r²SCAN+rVV10 without spin, by our plane-wave PAW DFT code. That relaxed the cell's atoms again at its volume, to 0.003 eV/Å, and found its force constants by perturbation theory, at 500 eV and Γ. They were interpolated to 4×4×4 wavevectors, with the long-ranged forces of the Born charges. A mode's diffusivity sums its couplings to the others by the heat flux, and we gave that sum's delta function a Gaussian's standard deviation of 1.2 meV, which is four spacings of the lower half of the modes. The modes have Bose–Einstein statistics, and the structure is frozen at every temperature. Anharmonicity, the long free paths of sound waves, any electrons' heat and a film's interfaces are left out.", "known_error": "It usually reads low, and it failed its check on films. For about 55 bulk oxide glasses at room temperature, it gave a median 0.8 of the measured value, and 0.65 to 1.1 for eight in ten. About a quarter of those were measured as diffusivities, which we multiplied by our own heat capacities. For 19 oxide and nitride films the median was 0.8 too, but that range was 0.5 to 1.6, and it predicted the changes between one laboratory's films no better than assuming none. In–Zn and In–Ga–Zn oxides read 0.45 to 0.75, and no oxide of Hf or Zr could be checked. Other temperatures are nearly unchecked, and the cold values can be much lower still, as Si₃N₄'s was at 100 K.", "at_300_k_w_per_m_k": 0.74, "along_x_y_and_z_at_300_k_w_per_m_k": [0.787, 0.732, 0.702], "by_temperature_w_per_m_k": {"100 K": 0.37, "150 K": 0.506, "200 K": 0.61, "250 K": 0.686, "300 K": 0.74, "400 K": 0.81, "500 K": 0.848, "600 K": 0.872}}, "dielectric_response": {"method": "Perturbation theory in r²SCAN+rVV10 by our DFT code, on a shifted 2×2×2 mesh, with the ions' part from the harmonic modes at Γ. One soft mode can dominate that part in a cell.", "known_error": "These weren't themselves checked against measurements. In 356 oxide cells both constants were a median 2% above those of a method in VASP, whose static constant erred by about 25% against measured oxides. That one was 1.6 to 1.8 times too high for five of nine films with much La or Zr, and only 0.4 to 0.6 of the four highest measured constants, those of Nb₂O₅, SrTa₂O₆, LaLuO₃ and a bismuth borate.", "electronic_dielectric_constant": 4.11, "static_dielectric_constant": 16.8, "mean_born_charges_e": {"Hf": 4.93, "O": -2.43, "Si": 3.7}}, "run_times": ["r²SCAN+rVV10 relaxation, perturbation theory with a field and Allen–Feldman sums in our DFT code (99 atoms): 871 s on 16 vCPUs (AMD EPYC)."]}